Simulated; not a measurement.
{"formula": "CuZnGaF6", "space_group": "P-31c", "property": "magnetic ground state among collinear orders", "method": {"name": "r²SCAN", "program": "dft", "known_error": "On oxides and halides that come out as metals without a U in our tests, it told rightly whether a magnet has a net moment or is an antiferromagnet in 25 of 44, and gave moments to 32 of 38 that have no magnetic order. Its competing phases and elements may have used any of our builds. Put on one zero, their energies agreed within 0.13 meV per atom in nine of ten, but about one magnetic run in fifty ended in another state."}, "notes": ["r²SCAN puts Cu's and Ag's filled d levels too high, so such a compound's gap is typically 1 to 2 eV too narrow, and can close."], "structure": {"cell": {"a": 5.198, "c": 9.182}, "sites": [["Cu", "2b", 0, 0, 0], ["Zn", "2c", "1/3", "2/3", 0.25], ["Ga", "2d", "2/3", "1/3", 0.25], ["F", "12i", 0.0193, 0.3691, 0.6363]], "relaxed_in": "r²SCAN", "starting_structure": "a calculated one from the Alexandria database"}, "values": {"magnetic_order": "none", "kind_of_order_is_decided_in_this_method": true, "net_moment_μB_per_formula_unit": 0.0}, "ground_state": {"method": "r²SCAN", "program": "dft", "energy_above_hull_meV_per_atom": 118}, "notes_on_the_results": {"notes": ["No lower state came from starting with parallel or opposed spins."]}}